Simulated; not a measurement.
{"formula": "Mn3B4", "space_group": "Immm", "property": "surface energy and work function", "of": {"face": "(0 0 1)", "termination": "Mn, with B at 0.59 Å beneath it as cut"}, "method": {"name": "r²SCAN on a slab", "program": "dft", "known_error": "In our r²SCAN tests on four faces of Fe and Ni, work functions were 0.25 to 1.0 eV too low, and Fe's mean surface energy matched measurement; other magnets' are untested."}, "notes": ["The slab was started in the crystal's magnetic order, and no other was tried at the face.", "The surface stress is rough: in our test on one face of a metal, it went from 0.8 to 1.9 N/m with the mesh and the thickness.", "The moments are sizes, for each element's outermost atoms, however deep those lie. Each is within a sphere whose radius is about 0.4 of its atom's shortest bond, so a change in that bond at the face changes the value by that alone.", "The cut breaks 45.3 Mn–Mn (2.65 Å) and 22.6 Mn–B (2.20 Å) bonds per nm², for the two new faces together.", "The slab is bare and stoichiometric. A learned potential (PET-OMat) chose its cut and starting positions, from which r²SCAN relaxed it. A reconstruction may have been missed, and no other thickness was tried.", "The remaining notes are on the crystal's structure and ground state.", "r²SCAN can give a metal moments that are too large, or that the real one lacks, and can choose the wrong order."], "values": {"surface_energy_J_per_m2": 2.36, "work_function_eV": 3.42, "tensile_surface_stress_averaged_over_directions_N_per_m": 0.4, "outer_atoms_move_out_from_slab_middle_A": {"Mn": 0.03}, "moment_within_spheres_of_topmost_atoms_μB": {"Mn": 3.17}, "their_moment_within_spheres_in_the_crystal_μB": {"Mn": 2.34}}, "structure": {"cell": {"a": 2.943, "b": 3.002, "c": 12.874}, "sites": [["Mn", "2a", 0, 0, 0], ["Mn", "4j", 0.5, 0, 0.1873], ["B", "4i", 0, 0, 0.4334], ["B", "4j", 0.5, 0, 0.3585]], "relaxed_in": "r²SCAN", "starting_structure": "a measured one from the Crystallography Open Database", "slab": {"atoms": 14, "thickness_A": 12.9, "surface_cell": {"a": 2.94, "b": 3.0, "gamma": 90.0}}}, "ground_state": {"method": "r²SCAN", "program": "dft", "energy_above_hull_meV_per_atom": 20, "magnetic_order": "ferromagnetic"}, "run_times": {"this_property": ["The learned potential PET-OMat, first guess at the structure, which DFT may not use (7 atoms): 9 s on 4 vCPUs (Intel Xeon).", "The learned potential PET-OMat, screening and relaxations of candidate slabs, 3 runs (at most 96 atoms): from 16 s (1 face) to 3.1 min (14 faces) on 16 vCPUs, summing to 4.0 min.", "r²SCAN relaxation in a fixed cell, 4 runs (spin-polarised, cell with vacuum): from 48 s (14 atoms, 156 k-points, 5 steps) to 12 min (56 atoms, 39 k-points, 7 steps) on 16 vCPUs (AMD EPYC), summing to 28 min.", "r²SCAN single point, 8 runs (spin-polarised): from 23 s (14 atoms, 342 k-points, cell with vacuum) to 7.2 min (28 atoms, 152 k-points, cell with vacuum) on 16 vCPUs, summing to 20 min.", "Together these used 14 vCPU-hours.", "These runs were for 4 cuts of its faces together."]}}